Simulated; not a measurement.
{"formula": "RuPtAg", "space_group": "P4/nmm", "property": "electric field gradients and quadrupole couplings", "method": {"name": "r²SCAN", "program": "dft", "known_error": "These runs use's own PAW data, which differ from the ground state's."}, "notes": ["The gradients are for atoms at rest. Vzz is the tensor's principal value of largest size. A coupling is the size of eQVzz/h, for the isotope's tabulated quadrupole moment Q (Stone, IAEA, INDC(NDS)-0833, 2021).", "Spin–orbit coupling is left out, which can move the gradients at and beside Pt. In our tests it moved some heavy elements' by next to nothing, and Bi's in Bi₂Se₃ by over half.", "We haven't compared a gradient at Pt with measurement, so the known error doesn't cover it."], "caution": "Some of these results are doubtful; see the notes after them.", "structure": {"origin_choice": 2, "cell": {"a": 2.744, "c": 12.124}, "sites": [["Ru", "2c", 0.25, 0.25, 0.072], ["Pt", "2c", 0.25, 0.25, 0.768], ["Ag", "2c", 0.25, 0.25, 0.4097]], "relaxed_in": "r²SCAN", "starting_structure": "a calculated one from the Alexandria database"}, "values": {"sites": {"Ru": {"Vzz_1e21_V_per_m2": -0.63, "asymmetry": 0.0, "isotope": "101Ru", "quadrupole_coupling_size_MHz": 7.01, "highest_NQR_line_MHz": 2.1}, "Pt": {"Vzz_1e21_V_per_m2": 10.1, "asymmetry": 0.0, "Vzz_axis": "along c"}, "Ag": {"Vzz_1e21_V_per_m2": -0.84, "asymmetry": 0.0}}}, "ground_state": {"method": "r²SCAN", "program": "dft", "energy_above_hull_meV_per_atom": 48, "magnetic_order": "none"}, "notes_on_the_results": {"notes": ["By Löwdin's projections in the DFT code, Pt's d orbitals hold 9.00 electrons, and dxy + dx²−y² − (dxz + dyz)/2 − dz² is −0.06, with z along the axis of Vzz. These counts move charge from anions to cations, so they compare only between sites with like neighbours, and to about 0.03 electron. A positive imbalance makes Vzz more positive, but uneven p orbitals, which aren't counted, often outweigh it.", "The gradient at Pt is what is left of large parts that cancel.", "At Ru and Ag, a coarser mesh of k-points may change the gradient by up to a quarter, or by 0.04 × 10²¹ V/m² where it is small."]}, "run_times": {"this_property": ["r²SCAN single point with electric field gradients (6 atoms, 4,410 k-points): 37 s on 4 vCPUs (Intel Xeon).", "r²SCAN single point with electric field gradients on a coarser k-mesh as a check (6 atoms, 2,048 k-points): 12 s on 4 vCPUs (Intel Xeon).", "r²SCAN single point (6 atoms, 972 k-points): 21 s on 4 vCPUs (AMD EPYC).", "Together these used 4.7 vCPU-minutes."]}}